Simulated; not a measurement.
{"formula": "InAlP2", "space_group": "P-4m2", "property": "a dopant's or impurity's charge states, levels and formation energy", "of": {"defect": "interstitial O"}, "series": ["Guests between the atoms in InAlP2 (P-4m2)", "O between the atoms in different crystals"], "results": {"r²SCAN": {"method": {"name": "r²SCAN supercell at one k-point, searched from several starting structures in PBEsol, corrected for its size, and set against HSE06's band edges, with the energies of the states that are stable or nearly so from a larger supercell of 96 atoms", "program": "VASP 6.6.1 for the supercells and the alignment of the band edges, and our DFT code for the host's permittivities, gap in HSE06 and competing phases, with our own scripts for the search, the relaxations and the size correction", "known_error": "As it's run here, against 10 measured levels of interstitials (all in Si or Ge), this method was 0.08 eV off on average, or 7% of the gap (18% at worst), where guessing mid-gap is 27% off. Any that it didn't find in the gap (2) count as at its edge. That passed our mark. The tests of the method as it's run here weren't blind: the calculation, and our rules for which values count, were refined after results on those cases had been seen, though nothing was fitted to them. Formation energies were checked only for 8 interstitial 3d metals in Si, and were 0.43 eV (16%) from measured ones on average, and mostly too low.", "formation_energies": "They are VASP's, all raised by 0.14 eV, which is our DFT code's difference from it on single points at a charge of 0, each with its own elements. That is because VASP's PAW files here are lighter."}, "values": {"host_band_gap_in_HSE06_eV": 2.27, "stable_charges": [0, -2], "further_charges_may_be_stable": true, "transition_levels": [{"charges": "0/-2", "above_valence_band_eV": 1.68, "below_conduction_band_eV": 0.59}], "formation_energy_with_fermi_level_at_valence_band_top_eV": {"0": 2.36, "-2": 5.72}, "formation_energy_with_fermi_level_in_mid_gap_eV": 2.36, "growth_for_these_energies": {"favours_the_defect": "most", "chemical_potentials_from_elements_at_0_K_eV": {"O": -4.52}, "in_equilibrium_with": ["the phases into which the crystal would decompose, in its place", "elemental P", "solid AlP from the Materials Project", "solid Al₂O₃ from the Materials Project"]}}, "bader_charges": {"method": "Bader's partition of r²SCAN's density in our DFT code, on VASP's structures and spins, in units of e. They are usually much smaller than formal charges.", "by_the_cell's_charge": {"0": {"guest": -1.65, "nearest_neighbours": [{"element": "Al", "count": 1, "mean_charge": 2.33, "in_the_perfect_crystal": 2.2}, {"element": "P", "count": 1, "mean_charge": -0.06, "in_the_perfect_crystal": -1.58}]}, "−2": {"guest": -1.63, "nearest_neighbours": [{"element": "In", "count": 2, "mean_charge": 1.08, "in_the_perfect_crystal": 0.97}, {"element": "Al", "count": 2, "mean_charge": 2.29, "in_the_perfect_crystal": 2.2}]}}}, "second_code": {"method": "Our DFT code repeated the stable states in r²SCAN as single points on VASP's structures and spins, with its own PAW files and its own energies of the elements. It then searched each for a lower electronic state, with the spin free and the atoms held. The structures, the band edges, any change in a larger supercell and any hydrogen-like estimate are taken from the first calculation, so those aren't checked.", "levels_above_valence_band": {"(0/−2)": {"VASP_eV": 1.68, "dft_eV": 1.65, "difference_as_percent_of_the_gap": -1.1}}, "formation_energy_from_the_elements_in_mid_gap": {"VASP_eV": -2.3, "dft_eV": -2.16, "difference_as_percent": 6.1}, "search_by_charge": {"0": "It found no state more than 0.05 eV lower.", "−2": "It found no state more than 0.05 eV lower."}}}, "HSE06": {"method": {"name": "HSE06 supercell at one k-point, with the atoms relaxed from where r²SCAN left them after a search in PBEsol, and corrected for its size, with r²SCAN's changes of energy in a larger supercell of 96 atoms", "program": "Our DFT code, after the semilocal runs in VASP 6.6.1, with our own scripts for the search, the relaxations and the size correction", "known_error": "As it's run here, against 9 measured levels of interstitials (all in Si or Ge), this method was 0.13 eV off on average, or 12% of the gap (28% at worst), where guessing mid-gap is 26% off. Any that it didn't find in the gap (2) count as at its edge. That missed our pass mark, since it lacked over a fifth of the levels. It gave no value for 1 more. The tests of the method as it's run here weren't blind: the calculation, and our rules for which values count, were refined after results on those cases had been seen, though nothing was fitted to them."}, "values": {"host_band_gap_eV": 2.27, "stable_charges": [0, -2], "transition_levels": [{"charges": "0/-2", "above_valence_band_eV": 1.75, "below_conduction_band_eV": 0.52}]}}, "DD-RSH-CAM": {"method": {"name": "DD-RSH-CAM supercell at one k-point, with the atoms relaxed from where r²SCAN left them after a search in PBEsol, and corrected for its size, with r²SCAN's changes of energy in a larger supercell of 96 atoms", "program": "Our DFT code, after the semilocal runs in VASP 6.6.1, with our own scripts for the search, the relaxations and the size correction", "known_error": "As it's run here, against 9 measured levels of interstitials (all in Si or Ge), this method was 0.23 eV off on average, or 20% of the gap (54% at worst), and mostly too high, where guessing mid-gap is 26% off. Any that it didn't find in the gap (2) count as at its edge. That missed our pass mark, since it lacked over a fifth of the levels. It gave no value for 1 more. The tests of the method as it's run here weren't blind: the calculation, and our rules for which values count, were refined after results on those cases had been seen, though nothing was fitted to them."}, "values": {"host_band_gap_eV": 2.38, "stable_charges": [0, -2], "transition_levels": [{"charges": "0/-2", "above_valence_band_eV": 1.83, "below_conduction_band_eV": 0.55}]}}}, "agreement": "The functionals r²SCAN, HSE06 and DD-RSH-CAM agree that this defect can turn negative (an acceptor level), and that it is stable at a charge of 0 and −2. A level counts here however deep it is, and needn't dope the crystal. Further charges may be stable in r²SCAN. The one level that can be compared is (0/−2): r²SCAN, HSE06 and DD-RSH-CAM put it 74%, 77% and 77% of the way up their gaps, and differ by 3% of the gap. These results aren't independent: the hybrids start from r²SCAN's structures and spins, or from each other's, and try no other charge, and r²SCAN takes HSE06's band edges.", "formation_energy_from_the_elements_in_mid_gap": {"about": "The guest comes from its element at 0 K, and any atom that it replaces returns to its own, so no compound limits their chemical potentials. The Fermi level is in the middle of HSE06's gap, and each method has its own lowest charge there. The elements have r²SCAN's structures and magnetic orders in each method, but for weak moments and moves worth under 0.05 eV, and any change that r²SCAN found in a larger supercell is added in each. Unless it's noted otherwise, the r²SCAN and rev-vdW-DF2 values are VASP's, shifted by our DFT code's difference from it on single points in r²SCAN. The HSE06 value comes from the same code and supercells as its levels, with no dispersion forces. The rev-vdW-DF2 value comes from single points in VASP on r²SCAN's structures and spins, at each charge within 0.5 eV of the lowest in r²SCAN. HSE06's and rev-vdW-DF2's formation energies haven't been checked against measurements.", "r²SCAN": {"program": "VASP, shifted towards our DFT code", "charge": 0, "energy_eV": -2.16}, "HSE06": {"program": "our DFT code", "charge": 0, "energy_eV": -2.04, "by_charge_with_fermi_level_at_valence_band_top_eV": {"0": -2.04, "−2": 1.46}}, "rev-vdW-DF2": {"program": "VASP, shifted towards our DFT code", "charge": 0, "energy_eV": -2.11}, "agreement": {"on_the_sign": "they agree", "spread_eV": 0.12, "spread_as_percent_of_the_mean_size": 6}}, "explaining_quantities": {"about": "These are for the first supercell, and the charges that came out stable, except those whose energy is only an estimate. Each functional relaxes from the last one's structure, and stops once it's predicted to gain under 8 meV more (16 in r²SCAN, after its first step), so distances may be a few hundredths of an Å off its own minimum, or still the last one's. One k-point can split bonds that should be equal, by as much as 6% for a soft centre in a narrow gap, and so a splitting of that size doesn't show a real distortion. A guest's move off its site may be false too. Orbitals are Kohn–Sham ones at the supercell's one k-point, which misses the band edges, and count from that functional's own valence-band top with no correction for the cell's charge, so they aren't transition levels. The nearest atoms needn't all be bonded.", "host_band_edges_on_r²SCAN's_structure_with_the_mean_potentials_aligned": {"r²SCAN": {"valence_band_top_eV": 0.0, "conduction_band_bottom_eV": 1.92}, "HSE06": {"valence_band_top_eV": -0.27, "conduction_band_bottom_eV": 2.0}}, "host_static_permittivity_in_r²SCAN_principal_values": [10.9, 10.9, 11.0], "r²SCAN": {"moments_and_shares": "within VASP's atomic spheres", "by_charge": {"0": {"nearest_atoms_Å": {"P": [1.61, 3.08], "Al": [1.71], "In": [3.09]}, "largest_move_of_a_host_atom_Å": 0.51, "the_cell's_moment_μB": 0, "highest_filled_orbital": {"eV": -0.18, "percent_on_the_guest": 16}, "lowest_empty_orbital": {"eV": 2.16, "percent_on_the_guest": 1}}, "-2": {"nearest_atoms_Å": {"Al": [1.83, 1.84], "In": [2.39, 2.42]}, "largest_move_of_a_host_atom_Å": 0.56, "the_cell's_moment_μB": 0, "highest_filled_orbital": {"eV": -0.08, "percent_on_the_guest": 13}, "lowest_empty_orbital": {"eV": 2.25, "percent_on_the_guest": 0}}}}, "HSE06": {"moments_and_shares": "Hirshfeld's and Voronoi's, in our DFT code", "by_charge": {"0": {"nearest_atoms_Å": {"P": [1.6, 3.09], "Al": [1.71], "In": [3.1]}, "largest_move_of_a_host_atom_Å": 0.52, "the_cell's_moment_μB": 0, "highest_filled_orbital": {"eV": -0.25, "percent_on_the_guest": 8}, "lowest_empty_orbital": {"eV": 2.56, "percent_on_the_guest": 1}}, "-2": {"nearest_atoms_Å": {"Al": [1.83, 1.83], "In": [2.4, 2.42]}, "largest_move_of_a_host_atom_Å": 0.56, "the_cell's_moment_μB": 0, "highest_filled_orbital": {"eV": -0.15, "percent_on_the_guest": 6}, "lowest_empty_orbital": {"eV": 2.64, "percent_on_the_guest": 0}}}}, "DD-RSH-CAM": {"moments_and_shares": "Hirshfeld's and Voronoi's, in our DFT code", "by_charge": {"0": {"nearest_atoms_Å": {"P": [1.58, 3.08], "Al": [1.69], "In": [3.1]}, "largest_move_of_a_host_atom_Å": 0.49, "the_cell's_moment_μB": 0, "highest_filled_orbital": {"eV": -0.26, "percent_on_the_guest": 6}, "lowest_empty_orbital": {"eV": 2.68, "percent_on_the_guest": 1}}, "-2": {"nearest_atoms_Å": {"Al": [1.81, 1.82], "In": [2.38, 2.41]}, "largest_move_of_a_host_atom_Å": 0.58, "the_cell's_moment_μB": 0, "highest_filled_orbital": {"eV": -0.16, "percent_on_the_guest": 3}, "lowest_empty_orbital": {"eV": 2.77, "percent_on_the_guest": 0}}}}}, "structure": {"host": {"relaxed_in": "r²SCAN", "relaxed_by": "our DFT code", "cell": {"a": 4.016, "c": 5.694}, "sites": [["In", "1a", 0, 0, 0], ["Al", "1c", 0.5, 0.5, 0.5], ["P", "2g", 0, 0.5, 0.2724]], "starting_structure": "a calculated one, made by putting other elements into a structure from the Materials Project or the Crystallography Open Database and relaxing it with the learned potential PET-OMat"}, "defect_in_r²SCAN": {"supercell_vectors_Å": [[-4.016, -8.033, -5.694], [4.016, -8.033, 5.694], [-8.033, 4.016, 5.694]], "the_16_nearest_atoms_from_the_guest_by_charge_Å": {"0": [["P", -0.02, 1.5, 0.57], ["Al", 0.0, -1.21, -1.2], ["P", 0.02, -3.07, 0.26], ["In", 2.05, 1.23, 1.96], ["In", -2.11, 1.25, 1.94], ["P", -2.03, -0.93, -2.4], ["P", 2.03, -0.97, -2.41], ["Al", -0.02, 3.21, -1.07], ["In", -1.98, -2.88, 1.79], ["In", 2.01, -2.9, 1.79], ["P", -2.0, -0.87, 3.34], ["P", 2.0, -0.89, 3.35], ["P", 3.95, 1.13, 0.28], ["P", -3.98, 1.11, 0.23], ["Al", 3.95, -0.88, -1.0], ["Al", -4.0, -0.91, -1.06]], "-2": [["Al", -1.54, -0.01, -1.0], ["Al", 1.54, 0.0, -1.01], ["In", -0.01, 1.9, 1.45], ["In", 0.01, -1.94, 1.46], ["P", 0.0, -0.02, -2.83], ["P", 2.07, 2.12, 0.02], ["P", -2.05, -2.16, 0.0], ["P", -2.11, 2.1, 0.04], ["P", 2.08, -2.13, 0.01], ["P", 0.02, -0.02, 3.16], ["P", 3.86, 0.0, -2.43], ["P", -3.86, -0.03, -2.47], ["In", -0.01, 2.03, -4.22], ["Al", -2.04, 4.04, -1.27], ["Al", 2.03, 4.03, -1.31], ["In", -0.02, -2.06, -4.23]]}}}, "notes": {"on all the methods": ["Charges from +2 to −2 were calculated, in a supercell of 48 atoms whose images lie 10.6 Å apart. There, at one mean-value k-point, away from Γ, VASP relaxed 94 defect structures with PBEsol, and then, with r²SCAN, the best at each charge that the defect held. A relaxation stops, often at its first step in the second functional, once it is predicted to gain under 4 meV more in the first or 8 meV in the second (16 after its first step), and that gain is counted. One that runs out of steps may have up to 50 meV left. The size correction (after Kumagai and Oba) uses a static permittivity of 10.9 to 11.0 by axis. Of the structures in PBEsol, 64 began from random places, at charges of +1, 0 and −2, and four of these came to no usable end. An earlier best structure at each such charge was also relaxed further in PBEsol, towards a tolerance of 0.2 meV. Where PBEsol left other forms near the best there, the lowest few were relaxed in r²SCAN too. Last, two in PBEsol began from the best structure of a nearby charge. That stage found no clearly lower state that is counted. Since the first supercell's size can decide between close structures, three more of them, at a charge of 0, were relaxed in r²SCAN in a larger one too. No clearly lower state came of that.", "Only its likeliest places and some random ones were calculated, so a lower one may have been missed.", "A guest that takes a host atom's site, and leaves that atom between the others, can count as this defect too, but the search often misses such forms. The values aren't compared with those of the two as separate defects, which may cost less.", "Only the nearest neighbours are listed, so longer bonds may be left out.", "Every value leaves out spin–orbit coupling, which in r²SCAN narrows the host's gap by 0.05 eV (3%).", "The host was relaxed with its symmetry kept. On a coarser k-mesh that both codes took, VASP's gap with the supercell's PAW files differs from our DFT code's in HSE06 by +0.003 eV (+0.1%), and in DD-RSH-CAM by +0.011 eV (+0.5%).", "DD-RSH-CAM's share of exact exchange comes from the electronic permittivity in r²SCAN, and wasn't made self-consistent. Fitted to the screening in the random-phase approximation on r²SCAN's bands, its inverse range is 1.22 Å⁻¹.", "The search can still miss a lower structure. In 91 settled defects of a random sample, twelve further random starting structures at each charge that they held lowered the least energy at some Fermi level by over 0.1 eV in 11, in r²SCAN's first supercell. The median of those falls was 0.4 eV (17% of the gap), and the largest 1.9 eV. Counting unstable charges too, 27 of 424 states fell by over 0.1 eV. This record's search had one more round than was tested there, and how often that still misses a structure wasn't measured.", "To scale any error here, 0.1 eV is 4.4% of this crystal's gap in HSE06. The tests and other runs of ours that the methods' notes cite mostly used earlier builds of the programs."], "on r²SCAN": ["Aligned by the mean electrostatic potential, HSE06's valence-band top lies 0.27 eV below r²SCAN's, and its conduction-band bottom 0.08 eV above r²SCAN's, whose gap is 1.92 eV with the supercell's settings. Unless it is said below, a deep level stays put while those edges move, so its depth changes by that edge's shift.", "With r²SCAN, VASP also relaxed the states that are stable or nearly so in a larger supercell, of 96 atoms whose images lie 13.9 Å apart, and corrected them likewise. That changed their energies by 0.00 eV at 0 and +0.03 eV at −2. The results include those changes, while the structures are the first cell's. Any other charge takes the change of the nearest one that was repeated. Counting from the valence-band top, the first cell alone gave (0/−2) at 1.66 eV.", "The level (0/−2) takes more than one electron at once (negative U), and there the charge −1 lies 1.09 eV higher with its hole self-trapped (and its self-interaction taken out).", "At a charge of −2, it has 2 Al at 1.84 Å and 2 In at 2.39 to 2.42 Å. At a charge of 0, it has 1 P at 1.61 Å and 1 Al at 1.71 Å.", "These energies put the crystal 14 meV per atom above its competing phases of other formulas, which is within the functional's error, so it is taken as level with them, which narrows the chemical potentials' range or fixes them. From its element at 0 K, whatever else that would form, it costs 4.52 eV less.", "These further numbers aren't settled. A state at a charge of +1 isn't counted, since this method can't put a further, loosely held hole on the same footing as the trapped first one. If it is counted, then by r²SCAN's own states, at +2, +1, 0 and −2, without the trapped one, (+1/0) lies 0.00 eV above the valence-band top. The distortion that traps the hole costs 0.97 eV, so that its light would peak at 0.70 eV.", "With the Fermi level at the valence-band top, the formation energy is 5.13 eV at a charge of −1. By these runs that charge is never stable.", "O₂ is taken as no richer than at 1000 K and 1 bar, and all else is at 0 K.", "The chemical potentials rest on energies at 0 K in r²SCAN, by our DFT code, of the elements, the host and any competing phases, each relaxed within its symmetry and searched for lower magnetic states in small cells. Those phases were picked from lists of known and predicted crystals by earlier calculations and learned potentials' estimates, so one may have been missed. Unmeasured cells that seem to be only the host with a little of the guest weren't counted."], "on HSE06": ["Our DFT code then relaxed the perfect cell and five of the defect's structures in HSE06, on the same lattice. The perfect cell's atoms hardly moved. The valence-band top and the gap of 2.27 eV are HSE06's by our DFT code for the crystal's own cell, whose atoms were relaxed likewise, but on a k-mesh and with its symmetry kept. That hardly changed the gap.", "At each structure's end our DFT code searched for a lower electronic state, with the net spin free. The atoms were held in that search, so it can miss a state that is lower only once they have moved. For the states that count it found none more than 0.03 eV lower.", "With r²SCAN, VASP also relaxed the states that are stable or nearly so in a larger supercell, of 96 atoms whose images lie 13.9 Å apart, and corrected them likewise. That changed their energies by 0.00 eV at 0 and +0.03 eV at −2. HSE06 wasn't run in that cell, and its energies at those charges are given the same changes. Any other charge takes the change of the nearest one that was repeated.", "As the Fermi level rises through the gap, the defect's charge goes from 0 to −2. (0/−2) lies 1.75 eV above the valence-band top and 0.52 eV below the conduction-band bottom. It takes more than one electron at once (negative U), and there the charge −1 lies 1.20 eV higher. No positive state was found to be stable in the gap (though the crossing (+1/0) lies only 0.13 eV inside the valence band).", "Counting from the valence-band top, the study from r²SCAN's energies, in the same gap, has (0/−2) at 1.68 eV.", "At a charge of −2, it has 2 Al at 1.83 Å and 2 In at 2.40 to 2.42 Å. At a charge of 0, it has 1 P at 1.60 Å and 1 Al at 1.71 Å.", "The defect's own relaxation in HSE06 gained 0.02 eV at +1, 0.01 eV at 0, 0.04 eV at −1 and 0.01 eV at −2.", "These further numbers aren't settled. A state at a charge of +2 isn't counted, since a carrier is held only weakly or loosely, and a distortion that wasn't calculated might trap it. If it is counted, then by HSE06's own states, at +2, +1, 0, −1 and −2, the uncounted state at a charge of +2 misses being stable by 0.87 eV."], "on DD-RSH-CAM": ["Our DFT code then relaxed the perfect cell and five of the defect's structures in DD-RSH-CAM, on the same lattice. The perfect cell's atoms moved by up to 0.01 Å, which gained 0.00 eV, and the defect's structures were given the same moves beforehand. The valence-band top and the gap of 2.38 eV are DD-RSH-CAM's by our DFT code for the crystal's own cell, whose atoms were relaxed likewise, but on a k-mesh and with its symmetry kept. That hardly changed the gap. DD-RSH-CAM's share of exact exchange falls from 100% at short range to 12% at long range, which is the inverse of the crystal's electronic permittivity, and is half way between at 0.4 Å.", "At each structure's end our DFT code searched for a lower electronic state, with the net spin free. The atoms were held in that search, so it can miss a state that is lower only once they have moved. For the states that count it found none more than 0.03 eV lower.", "With r²SCAN, VASP also relaxed the states that are stable or nearly so in a larger supercell, of 96 atoms whose images lie 13.9 Å apart, and corrected them likewise. That changed their energies by 0.00 eV at 0 and +0.03 eV at −2. DD-RSH-CAM wasn't run in that cell, and its energies at those charges are given the same changes. Any other charge takes the change of the nearest one that was repeated.", "As the Fermi level rises through the gap, the defect's charge goes from 0 to −2. (0/−2) lies 1.83 eV above the valence-band top and 0.55 eV below the conduction-band bottom. It takes more than one electron at once (negative U), and there the charge −1 lies 1.23 eV higher. No positive state was found to be stable in the gap (though the crossing (+1/0) lies only 0.04 eV inside the valence band).", "Counting from the valence-band top, the study from r²SCAN's energies, in HSE06's gap of 2.3 eV, has (0/−2) at 1.68 eV. That puts (0/−2) 0.59 eV below HSE06's conduction-band bottom.", "At a charge of −2, it has 2 Al at 1.81 Å and 2 In at 2.40 Å. At a charge of 0, it has 1 P at 1.58 Å and 1 Al at 1.69 Å.", "The defect's own relaxation in DD-RSH-CAM gained 0.05 eV at +1, 0.03 eV at 0, 0.04 eV at −1 and 0.03 eV at −2.", "These further numbers aren't settled. A state at a charge of +2 isn't counted, since a carrier is held only weakly or loosely, and a distortion that wasn't calculated might trap it. If it is counted, then by DD-RSH-CAM's own states, at +2, +1, 0, −1 and −2, the uncounted state at a charge of +2 misses being stable by 0.69 eV."]}, "run_times": ["HSE06 single point, with a search for lower states, in our DFT code (48 atoms): 394 s on 8 vCPUs (Intel Xeon).", "HSE06 relaxation, with a search for lower states, in our DFT code, 6 runs (48 to 49 atoms): 94 to 2,437 s each on 8 vCPUs (AMD EPYC, Intel Xeon).", "HSE06 band edges of the host in our DFT code, 2 runs (4 atoms): 7 s each on 16 vCPUs (AMD EPYC).", "HSE06 relaxation of the host's own cell in our DFT code (4 atoms): 10 s on 8 vCPUs (Intel Xeon).", "DD-RSH-CAM single point, with a search for lower states, in our DFT code (48 atoms): 434 s on 8 vCPUs (Intel Xeon).", "DD-RSH-CAM relaxation, with a search for lower states, in our DFT code, 6 runs (48 to 49 atoms): 153 to 1,641 s each on 8 vCPUs (AMD EPYC, Intel Xeon).", "DD-RSH-CAM band edges of the host in our DFT code, 2 runs (4 atoms): 8 to 10 s each on 16 vCPUs (AMD EPYC).", "DD-RSH-CAM relaxation of the host's own cell in our DFT code (4 atoms): 28 s on 8 vCPUs (Intel Xeon).", "HSE06 single point of a reference in our DFT code (2 atoms): 10 s on 8 vCPUs (AMD EPYC).", "r²SCAN single point, with a search for lower states, in our DFT code, 3 runs (48 to 49 atoms): 69 to 100 s each on 8 vCPUs (Intel Xeon).", "r²SCAN single point of a reference in our DFT code (2 atoms): 9 s on 8 vCPUs (AMD EPYC)."]}